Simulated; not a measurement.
{"formula": "HfCu2Zn", "space_group": "P6_3/mmc", "property": "orbital make-up of the electronic states", "method": {"name": "r²SCAN, with Löwdin's projections of the states", "program": "our DFT code", "known_error": "In our tests on 61 crystals, our DFT code and VASP agreed within 0.05 eV on a centre and 1 point on a share nine times in ten, but another choice of orbitals often changes a share by 10 to 60% of itself, and typically moves a centre by 0.1 eV, or by 0.3 for an early metal's d and 0.7 for a metal's p."}, "notes": ["Our DFT code projects the states on free atoms' orbitals, made orthogonal by Löwdin's method, and our own script averages over energy, so counts and shares are approximate.", "A shell's centre is the mean energy of the middle 80% of its filled states, over all its element's atoms, and its marks are the means around their 10% and 90% points. Its count includes its share of the bonds, so a formally empty shell has one too.", "In our tests against measurement (in arXiv:1505.05245 and arXiv:2007.11150), r²SCAN put the d states of Zn and Cd 1.6 to 3.2 eV too high.", "Energies are from the Fermi level, and states are counted down to −12 eV, or −17 for Hf 5d and Zn 3d. A shell may have gaps between its marks, so its centre is a mean and needn't be a level. Weight in a distant band can pull a mark far out, and the centre too.", "Densities of states are of both spins, and are converged to about 5%, except beside narrow peaks and in dips. Those at the Fermi level are averaged over about 0.1 eV, so beside a steep edge they take in its tail.", "The rest of the states lies in shells that aren't named, such as most elements' outer s, or in no orbital, as between the atoms. Most metals' empty p shells aren't projected on, so their neighbours' counts and shares take in part of that weight.", "These states are calculated without spin–orbit coupling, which would split Hf 5d."], "values": {"filled_shells": {"Hf 5d": {"electrons_per_atom": 3.5, "centre_eV": -2.4, "lower_mark_eV": -5.7, "upper_mark_eV": -0.3}, "Cu 3d": {"electrons_per_atom": 9.7, "centre_eV": -3.59, "lower_mark_eV": -4.5, "upper_mark_eV": -2.7}, "Zn 3d": {"electrons_per_atom": 9.9, "centre_eV": -7.33, "lower_mark_eV": -7.5, "upper_mark_eV": -6.8}}, "states_at_the_fermi_level_per_eV_per_atom": 0.46, "mean_states_per_eV_per_atom_in_ranges_from_the_fermi_level": {"−1.5 to 0 eV": 0.51, "−0.3 to 0 eV": 0.55, "0 to 0.3 eV": 0.41, "0 to 1.5 eV": 0.32}, "shares_at_the_fermi_level_percent": {"Hf 5d": 59, "Cu 3d": 13, "Zn 3d": 1, "the rest": 28}, "states_at_the_fermi_level_per_eV_per_atom_of_its_element": {"Hf 5d": 1.09, "Cu 3d": 0.12, "Zn 3d": 0.012}}, "structure": {"cell": {"a": 4.165, "c": 7.862}, "sites": [["Hf", "2c", "1/3", "2/3", 0.25], ["Cu", "4f", "1/3", "2/3", 0.5878], ["Zn", "2a", 0, 0, 0]], "relaxed_in": "r²SCAN", "starting_structure": "a calculated one from the Open Quantum Materials Database"}, "ground_state": {"method": "r²SCAN", "program": "our DFT code", "energy_above_hull_meV_per_atom": 9, "magnetic_order": "none"}, "notes_on_the_results": {"notes": ["Within 1.5 eV of the Fermi level the density of states, per eV and atom and averaged over about 0.1 eV, is highest (0.65) at −0.50 eV. Within 1.5 eV of the Fermi level it is lowest (0.23) at the upper end of that range.", "The remaining notes are on the crystal's structure and ground state.", "The crystal lies 9 meV per atom above another structure of this formula, one from the Materials Project in space group Fm-3m."]}, "run_times": {"this_property": ["Our DFT code, r²SCAN single point with density of states (8 atoms, 500 k-points, 2,916-point k-mesh for the density of states): 66 s on 4 vCPUs (Intel Xeon)."]}}